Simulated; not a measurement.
{"formula": "La4GeSbSe2", "space_group": "P2/m", "property": "orbital make-up of the electronic states", "method": {"name": "r²SCAN+rVV10, with Löwdin's projections of the states", "program": "our DFT code", "known_error": "In our tests on 61 crystals, our DFT code and VASP agreed within 0.05 eV on a centre and 1 point on a share nine times in ten, but another choice of orbitals often changes a share by 10 to 60% of itself, and typically moves a centre by 0.1 eV, or by 0.3 for an early metal's d and 0.7 for a metal's p."}, "notes": ["Our DFT code projects the states on free atoms' orbitals, made orthogonal by Löwdin's method, and our own script averages over energy, so counts and shares are approximate.", "A shell's centre is the mean energy of the middle 80% of its filled states, over all its element's atoms, and its marks are the means around their 10% and 90% points. Its count includes its share of the bonds, so a formally empty shell has one too.", "Energies are from the Fermi level, and states are counted down to −12 eV, or −17 for La 5d, Ge 4s, Ge 4p, Sb 5s, Sb 5p and Se 4p. A shell may have gaps between its marks, so its centre is a mean and needn't be a level. Weight in a distant band can pull a mark far out, and the centre too.", "Densities of states are of both spins, and are converged to about 5%, except beside narrow peaks and in dips. Those at the Fermi level are averaged over about 0.1 eV, so beside a steep edge they take in its tail.", "The rest of the states lies in shells that aren't named, such as most elements' outer s, or in no orbital, as between the atoms. Most metals' empty p shells aren't projected on, so their neighbours' counts and shares take in part of that weight.", "The d shell of La is wide enough to take in part of the neighbours' states, so its weight in the filled states and at the Fermi level can be too high.", "The f shell of La is empty in the free atom, so its count is mixed in from other states, and its weight in the filled states and at the Fermi level depends much on the projection.", "These states are calculated without spin–orbit coupling, which would split Sb 5p and Se 4p."], "structure": {"cell": {"a": 7.609, "b": 4.435, "c": 7.707, "beta": 109.55}, "sites": [["La", "2m", 0.2509, 0, 0.7602], ["La", "2n", 0.2449, 0.5, 0.2394], ["Ge", "1a", 0, 0, 0], ["Sb", "1f", 0, 0.5, 0.5], ["Se", "1e", 0.5, 0.5, 0], ["Se", "1g", 0.5, 0, 0.5]], "relaxed_in": "r²SCAN+rVV10", "starting_structure": "a calculated one from the Alexandria database"}, "values": {"filled_shells": {"La 5d": {"electrons_per_atom": 2.0, "centre_eV": null, "lower_mark_eV": null, "upper_mark_eV": -0.7}, "La 4f": {"electrons_per_atom": 0.2, "centre_eV": -1.98, "lower_mark_eV": -4.5, "upper_mark_eV": -0.4}, "Ge 4s": {"electrons_per_atom": 1.4, "centre_eV": -7.57, "lower_mark_eV": -7.7, "upper_mark_eV": -7.1}, "Ge 4p": {"electrons_per_atom": 3.0, "centre_eV": -1.28, "lower_mark_eV": -2.0, "upper_mark_eV": -0.9}, "Sb 5s": {"electrons_per_atom": 1.4, "centre_eV": -9.11, "lower_mark_eV": -9.2, "upper_mark_eV": -8.8}, "Sb 5p": {"electrons_per_atom": 3.7, "centre_eV": -2.25, "lower_mark_eV": -3.0, "upper_mark_eV": -1.6}, "Se 4p": {"electrons_per_atom": 4.6, "centre_eV": -4.03, "lower_mark_eV": -4.6, "upper_mark_eV": -3.1}}, "states_at_the_fermi_level_per_eV_per_atom": 0.29, "mean_states_per_eV_per_atom_in_ranges_from_the_fermi_level": {"−1.5 to 0 eV": 0.54, "−0.3 to 0 eV": 0.24, "0 to 0.3 eV": 0.39, "0 to 1.5 eV": 0.73}, "shares_at_the_fermi_level_percent": {"La 5d": 72, "La 4f": 11, "Ge 4p": 5, "Se 4p": 4, "Sb 5p": 3, "the rest": 4}, "states_at_the_fermi_level_per_eV_per_atom_of_its_element": {"La 5d": 0.42, "La 4f": 0.065, "Ge 4s": 0.001, "Ge 4p": 0.12, "Sb 5s": 0.001, "Sb 5p": 0.074, "Se 4p": 0.046}}, "ground_state": {"method": "r²SCAN+rVV10", "program": "our DFT code", "energy_above_hull_meV_per_atom": 28, "magnetic_order": "none"}, "notes_on_the_results": {"notes": ["Part of La 5d lies far down, among the s bands, which pull its lower mark down to −7.7 eV, and can pull its centre too, which comes out at −2.69 eV, so neither is given as a value.", "Within 1.5 eV of the Fermi level the density of states, per eV and atom and averaged over about 0.1 eV, is highest (1.43) at the upper end of that range. Within 1.5 eV of the Fermi level it is lowest (0.090) at −0.65 eV."]}, "run_times": {"this_property": ["Our DFT code, r²SCAN+rVV10 single point with density of states (8 atoms, 200 k-points, 1,215-point k-mesh for the density of states): 38 s on 16 vCPUs (AMD EPYC)."]}}